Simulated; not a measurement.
{"material": "PtSi on c-BN(001)", "family": "contacts to nitride semiconductors", "design": {"semiconductor": "c-BN", "face": "(001)", "contact": "PtSi"}, "name": "PtSi on c-BN(001)", "semiconductor": "c-BN", "semiconductor_face": "(001)", "contact": "PtSi", "contact_structure": "MnP type", "contact_space_group": "Pnma", "spin": "none, so any magnetic order is left out", "terminating_element": null, "segregated_element": null, "method": "Periodic cells of alternating semiconductor and contact, each with two interfaces and its own orientation of the contact, which takes the strain. The learned potential PET-MAD chose each cell's endings and arrangement. Our DFT code then relaxed all but the semiconductor's middle in r²SCAN (PAW, 480 eV). A barrier joins r²SCAN's Fermi level to the bulk's HSE06 band edges through the electrostatic potential in that middle, with spin–orbit coupling in the valence edge. It and the interface energy are means of the cell's two interfaces. The interface energy is against the bulk semiconductor and the strained contact, whose strain energy is the learned potential's, at the chemical potentials given, which are in the middle of any range that is left free, and against the pure element for any added atoms. That with no reservoir has each cell at the potentials that favour it least, of those that the two crystals allow. A relaxation has settled once its forces are under 0.12 eV/Å and the next step promises under 0.03 eV, or once they are under 0.35 eV/Å and two steps have gained under 0.03 eV.", "check_against_measurements": {"summary": "This method failed its comparison with measurements on such contacts. Against published electron barriers of 13 contacts on GaN and AlN, it was 1.16 eV off (root mean square), though studies of n-type and p-type layers differ by more than that among themselves. Within one study, the difference between two contacts was 1.00 eV off, which is worse than the 0.42 eV of predicting none. AlGaN₂, BN, most compounds and interface energies are unchecked. That comparison came before the search was made to favour stoichiometric faces, and a rerun of most of its cases was still worse than predicting none. The calculated gaps of GaN and AlN are 3.15 and 5.61 eV, against a measured 3.43 (Liu et al., MRS Proceedings) and 6.02 (Physical Review B 82, 075208, 2010). So these values are this method's, and aren't known to be a real contact's.", "properties": {}}, "notes": ["with one cell, the barrier is that of the arrangement found, and another search could give a different one", "every interface is clean and at 0 K; the search lets the outer 3 to 4 Å of each crystal mix, which for a reactive metal can take up most or all of the contact, as that may be only 11 Å thick", "the search is short and can miss the lowest arrangement, and the barriers have no image lowering or band bending", "the k-mesh is shifted to leave out the zone's centre, so states at a band's very edge aren't sampled; a negative barrier means that the Fermi level lies in the band, and its size is rough", "VASP supplied the band edges' small steps from the k-mesh to the true extrema, and the spin–orbit shift", "in choosing the cells, any more or less N than a stoichiometric face has was priced at whichever end of the semiconductor's range of chemical potentials favours it least"], "electron_barrier_eV": 3.33, "hole_barrier_eV": 2.45, "hse06_band_gap_eV": 5.78, "interface_energy_J_per_m2": 3.63, "interface_energy_with_no_reservoir_J_per_m2": 4.12, "values_are": "means over the cells", "cells_without_a_result": 0, "barrier_standard_error_eV": 0.27, "barrier_standard_error_is": "from the 0.27 eV by which such a contact's cells usually scatter", "chemical_potentials_against_the_elements_eV": {"B": -1.32, "N": -1.32, "Pt": -0.69, "Si": -0.69}, "cells": [{"contact_face": "(010)", "contact_strains_percent": [1.8, -3.9], "area_angstrom2": 32.6, "formula": "B49N48Pt17Si16", "electron_barrier_eV": 3.33, "hole_barrier_eV": 2.45, "interface_energy_J_per_m2": 3.63, "rough_electron_barriers_at_the_semiconductors_upper_and_lower_faces_from_the_field_in_its_middle_eV": [3.59, 3.08], "k_mesh": [6, 6, 1], "largest_force_eV_per_angstrom": 0.273, "relaxation_settled": true, "thickest_mixed_layer_angstrom": 0.3, "contact_atoms": 33, "contact_atoms_over_3.6_angstrom_from_the_semiconductors": 20, "structure_from_the_learned_potential": {"lattice_angstrom": [[2.555, 5.11, 0.0], [-5.11, 2.555, 0.0], [0.934, 1.581, 33.11]], "species": ["Pt", "Si", "Pt", "Si", "Pt", "Pt", "Pt", "Si", "Si", "Si", "B", "B", "B", "N", "N", "N", "N", "N", "B", "B", "B", "B", "B", "N", "N", "N", "N", "N", "B", "B", "B", "B", "B", "N", "N", "N", "N", "N", "B", "B", "B", "B", "B", "N", "N", "N", "N", "N", "B", "B", "B", "B", "B", "N", "N", "N", "N", "N", "B", "B", "B", "B", "B", "N", "N", "N", "N", "N", "B", "B", "B", "B", "B", "N", "N", "N", "N", "N", "B", "B", "B", "B", "B", "N", "N", "N", "N", "N", "B", "B", "B", "B", "B", "N", "N", "N", "N", "N", "B", "B", "B", "B", "B", "N", "N", "N", "Pt", "Pt", "Si", "B", "Si", "Pt", "Si", "Pt", "Pt", "Si", "Si", "Pt", "Si", "Pt", "Pt", "Si", "Pt", "Si", "Si", "Pt", "Si", "Pt", "Pt", "Si"], "cartesian_positions_angstrom": [[0.742, 4.47, -13.275], [-4.78, 2.954, -12.897], [-1.304, 2.204, -12.926], [-1.707, 4.715, -13.038], [-2.363, 6.234, -11.215], [-3.322, 3.517, -11.09], [-0.538, 4.024, -10.794], [-0.433, 1.689, -10.732], [1.261, 3.854, -9.395], [-0.944, 6.348, -9.363], [-1.466, 1.318, -9.017], [-1.58, 3.811, -8.946], [-3.405, 3.801, -8.899], [-3.826, 5.075, -8.163], [1.277, 5.147, -8.149], [-3.822, 2.58, -8.115], [-1.305, 2.545, -8.087], [-1.292, 5.08, -8.075], [-5.106, 2.572, -7.243], [-0.006, 2.538, -7.234], [-0.004, 5.091, -7.207], [-2.545, 5.138, -7.199], [-2.556, 2.548, -7.162], [0.013, 3.821, -6.329], [-0.002, 1.273, -6.326], [-2.559, 6.401, -6.324], [-2.562, 3.845, -6.299], [-0.006, 6.378, -6.301], [1.278, 3.829, -5.408], [-1.273, 1.274, -5.408], [-3.84, 3.833, -5.403], [-1.272, 3.832, -5.41], [-1.281, 6.389, -5.402], [1.282, 5.109, -4.516], [-1.279, 5.11, -4.515], [-1.277, 2.554, -4.515], [-3.835, 2.552, -4.507], [1.276, 2.552, -4.509], [0.002, 5.11, -3.611], [-2.554, 2.557, -3.606], [-2.555, 5.108, -3.608], [-0.001, 0.002, -3.604], [0.001, 2.555, -3.606], [0.0, 6.387, -2.71], [-2.555, 3.832, -2.71], [-2.555, 6.387, -2.71], [0.0, 1.278, -2.71], [0.0, 3.832, -2.71], [1.278, 3.832, -1.807], [-1.278, 1.278, -1.807], [-1.278, 3.832, -1.807], [-1.278, 6.387, -1.807], [-3.832, 3.832, -1.807], [1.278, 5.11, -0.903], [-1.278, 2.555, -0.903], [-1.278, 5.11, -0.903], [-3.832, 2.555, -0.903], [-3.832, 5.11, -0.903], [-2.555, 5.11, 0.0], [0.0, 0.0, 0.0], [0.0, 2.555, 0.0], [0.0, 5.11, 0.0], [-2.555, 2.555, 0.0], [-2.555, 6.387, 0.903], [0.0, 1.278, 0.903], [0.0, 3.832, 0.903], [0.0, 6.387, 0.903], [-2.555, 3.832, 0.903], [-1.278, 3.832, 1.807], [-1.278, 6.387, 1.807], [-3.832, 3.832, 1.807], [1.278, 3.832, 1.807], [-1.278, 1.278, 1.807], [-1.278, 5.11, 2.71], [-3.832, 2.555, 2.71], [-3.832, 5.11, 2.71], [1.278, 5.11, 2.71], [-1.278, 2.555, 2.71], [0.002, 2.554, 3.603], [0.006, 5.119, 3.601], [-2.554, 2.561, 3.609], [-2.558, 5.113, 3.613], [-0.002, -0.005, 3.606], [-0.0, 3.84, 4.5], [-0.007, 1.272, 4.506], [-2.565, 3.837, 4.513], [-2.563, 6.386, 4.515], [-2.558, 1.282, 4.51], [-1.275, 3.846, 5.389], [-1.282, 6.4, 5.402], [-1.274, 1.28, 5.402], [1.272, 3.826, 5.41], [-3.852, 3.836, 5.415], [-1.276, 2.583, 6.282], [-1.285, 5.117, 6.292], [-3.843, 2.572, 6.325], [1.282, 5.076, 6.33], [1.242, 2.556, 6.352], [0.007, 5.198, 7.175], [-2.535, 2.6, 7.184], [-0.046, 2.564, 7.196], [-2.568, 5.079, 7.212], [-2.547, 7.588, 7.243], [-2.391, 1.356, 8.006], [-2.52, 3.826, 8.094], [-2.481, 6.31, 8.091], [-0.394, 1.289, 8.931], [-0.534, 3.891, 8.943], [-1.031, 6.118, 9.178], [-3.444, 3.904, 9.263], [1.641, 4.042, 9.622], [-3.994, 2.522, 10.85], [-1.432, 2.519, 10.947], [-2.293, 4.844, 10.992], [-0.861, 1.036, 12.755], [-3.776, 4.673, 12.828], [-0.735, 6.246, 12.672], [-0.337, 3.908, 12.892], [-1.598, 2.537, 14.546], [-2.259, 4.89, 14.785], [-4.015, 2.579, 14.423], [1.338, 4.271, 14.59], [-0.859, 1.076, 16.288], [-3.771, 4.601, 16.565], [-0.774, 6.301, 16.299], [-0.246, 3.961, 16.562], [-1.572, 2.524, 18.236], [-2.262, 4.886, 18.477], [-4.021, 2.566, 18.068], [1.313, 4.204, 18.371]]}, "structure_relaxed_in_r2scan": {"lattice_angstrom": [[2.555, 5.11, 0.0], [-5.11, 2.555, 0.0], [0.859, 1.523, 33.002]], "species": ["Pt", "Si", "Pt", "Si", "Pt", "Pt", "Pt", "Si", "Si", "Si", "B", "B", "B", "N", "N", "N", "N", "N", "B", "B", "B", "B", "B", "N", "N", "N", "N", "N", "B", "B", "B", "B", "B", "N", "N", "N", "N", "N", "B", "B", "B", "B", "B", "N", "N", "N", "N", "N", "B", "B", "B", "B", "B", "N", "N", "N", "N", "N", "B", "B", "B", "B", "B", "N", "N", "N", "N", "N", "B", "B", "B", "B", "B", "N", "N", "N", "N", "N", "B", "B", "B", "B", "B", "N", "N", "N", "N", "N", "B", "B", "B", "B", "B", "N", "N", "N", "N", "N", "B", "B", "B", "B", "B", "N", "N", "N", "Pt", "Pt", "Si", "B", "Si", "Pt", "Si", "Pt", "Pt", "Si", "Si", "Pt", "Si", "Pt", "Pt", "Si", "Pt", "Si", "Si", "Pt", "Si", "Pt", "Pt", "Si"], "cartesian_positions_angstrom": [[0.78, 4.529, -13.249], [-4.688, 2.981, -12.873], [-1.229, 2.225, -12.947], [-1.656, 4.695, -12.989], [-2.317, 6.249, -11.22], [-3.255, 3.544, -11.033], [-0.535, 4.019, -10.797], [-0.379, 1.679, -10.734], [1.275, 3.854, -9.406], [-0.943, 6.358, -9.357], [-1.461, 1.314, -9.019], [-1.503, 3.806, -8.946], [-3.5, 3.801, -8.93], [-3.827, 5.082, -8.167], [1.282, 5.146, -8.148], [-3.827, 2.58, -8.116], [-1.3, 2.549, -8.095], [-1.292, 5.064, -8.091], [-5.107, 2.568, -7.246], [-0.009, 2.548, -7.238], [-0.002, 5.088, -7.218], [-2.547, 5.137, -7.21], [-2.558, 2.548, -7.184], [0.007, 3.825, -6.32], [-0.001, 1.28, -6.326], [-2.56, 6.399, -6.324], [-2.561, 3.838, -6.304], [-0.006, 6.38, -6.309], [1.28, 3.833, -5.415], [-1.277, 1.274, -5.416], [-3.836, 3.83, -5.414], [-1.281, 3.83, -5.41], [-1.282, 6.387, -5.41], [1.274, 5.111, -4.515], [-1.283, 5.108, -4.508], [-1.284, 2.55, -4.514], [-3.843, 2.556, -4.51], [1.27, 2.55, -4.514], [-0.002, 5.111, -3.609], [-2.563, 2.555, -3.61], [-2.562, 5.11, -3.607], [-0.006, -0.002, -3.608], [-0.007, 2.557, -3.609], [0.0, 6.387, -2.71], [-2.555, 3.832, -2.71], [-2.555, 6.387, -2.71], [0.0, 1.278, -2.71], [0.0, 3.832, -2.71], [1.278, 3.832, -1.807], [-1.278, 1.278, -1.807], [-1.278, 3.832, -1.807], [-1.278, 6.387, -1.807], [-3.832, 3.832, -1.807], [1.278, 5.11, -0.903], [-1.278, 2.555, -0.903], [-1.278, 5.11, -0.903], [-3.832, 2.555, -0.903], [-3.832, 5.11, -0.903], [-2.555, 5.11, 0.0], [0.0, 0.0, 0.0], [0.0, 2.555, 0.0], [0.0, 5.11, 0.0], [-2.555, 2.555, 0.0], [-2.555, 6.387, 0.903], [0.0, 1.278, 0.903], [0.0, 3.832, 0.903], [0.0, 6.387, 0.903], [-2.555, 3.832, 0.903], [-1.278, 3.832, 1.807], [-1.278, 6.387, 1.807], [-3.832, 3.832, 1.807], [1.278, 3.832, 1.807], [-1.278, 1.278, 1.807], [-1.278, 5.11, 2.71], [-3.832, 2.555, 2.71], [-3.832, 5.11, 2.71], [1.278, 5.11, 2.71], [-1.278, 2.555, 2.71], [0.001, 2.559, 3.615], [0.0, 5.114, 3.614], [-2.556, 2.561, 3.62], [-2.555, 5.111, 3.612], [0.002, 0.001, 3.614], [0.007, 3.838, 4.503], [-0.001, 1.276, 4.518], [-2.556, 3.843, 4.522], [-2.558, 6.385, 4.514], [-2.552, 1.281, 4.524], [-1.258, 3.85, 5.402], [-1.282, 6.392, 5.42], [-1.267, 1.281, 5.424], [1.272, 3.83, 5.424], [-3.845, 3.828, 5.434], [-1.253, 2.586, 6.292], [-1.27, 5.116, 6.297], [-3.838, 2.562, 6.328], [1.286, 5.082, 6.332], [1.251, 2.555, 6.352], [0.014, 5.172, 7.207], [-2.526, 2.59, 7.188], [-0.031, 2.578, 7.221], [-2.552, 5.081, 7.218], [-2.542, 7.579, 7.255], [-2.376, 1.358, 8.011], [-2.532, 3.828, 8.091], [-2.466, 6.294, 8.108], [-0.373, 1.262, 8.942], [-0.54, 3.865, 8.98], [-1.003, 6.099, 9.181], [-3.447, 3.919, 9.23], [1.63, 4.074, 9.614], [-3.955, 2.522, 10.878], [-1.416, 2.52, 10.962], [-2.332, 4.871, 10.997], [-0.881, 1.019, 12.804], [-3.827, 4.669, 12.797], [-0.742, 6.255, 12.685], [-0.344, 3.908, 12.868], [-1.588, 2.532, 14.556], [-2.29, 4.889, 14.699], [-4.012, 2.576, 14.477], [1.35, 4.276, 14.549], [-0.874, 1.042, 16.317], [-3.808, 4.57, 16.47], [-0.785, 6.272, 16.297], [-0.263, 3.931, 16.43], [-1.606, 2.51, 18.166], [-2.294, 4.857, 18.322], [-4.026, 2.519, 18.096], [1.297, 4.22, 18.254]]}}], "notes_on_the_results": {"notes": ["the search could add or remove atoms at the chemical potentials given, as if from a reservoir, and the interface energy includes what that gained; had the two crystals been their only source, with pure elements left over, the same cells would give 4.12 J/m², or less if those elements reacted in turn"]}, "run_times": ["structure search with the learned potential PET-MAD (130 atoms): 1,316 s on 16 vCPUs (AMD EPYC).", "r²SCAN relaxation in our DFT code (130 atoms): 117 s on 16 vCPUs (AMD EPYC).", "r²SCAN single point in our DFT code (130 atoms): 283 s on 16 vCPUs (AMD EPYC)."]}